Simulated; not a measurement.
{"formula": "CdSiN2", "space_group": "Pna2_1", "property": "spin–orbit splittings at the band edges", "method": {"name": "r²SCAN with spin–orbit coupling", "program": "dft", "known_error": "In our tests on 11 semiconductors with no atom heavier than tellurium, r²SCAN's split-off energies were typically 5% under the measured ones (in Carrier and Wei, arXiv:cond-mat/0403409), while its gaps are usually too narrow, and its spin splittings have had only one test against measurement (Sakano et al., arXiv:1205.3005)."}, "notes": ["The bands, and so the gap, were made self-consistent with spin–orbit coupling, with no atom moved.", "Coordinates of k are in the reciprocal axes of the conventional cell.", "The remaining notes are on the crystal's structure and ground state.", "The gap in r²SCAN is typically 20 to 30% too narrow, by our tests."], "caution": "The crystal's structure or ground state is in some doubt; see the notes after the results.", "structure": {"cell": {"a": 5.379, "b": 6.714, "c": 5.25}, "sites": [["Cd", "4a", 0.0756, 0.1241, 0], ["Si", "4a", 0.0628, 0.6248, 0.0036], ["N", "4a", 0.0375, 0.5801, 0.3303], ["N", "4a", 0.1244, 0.1696, 0.4274]], "relaxed_in": "r²SCAN", "starting_structure": "a calculated one from the Alexandria database"}, "values": {"r²SCAN_gap_without_the_coupling_eV": 1.99, "r²SCAN_gap_with_the_coupling_eV": 1.98, "valence_top_at": "zone-boundary point k = (0, 0.5, 0.5)", "conduction_bottom_at": "Γ", "valence_spin_splitting_meV": 0, "valence_spin_splitting_coefficient_α_eV_Å": "under 0.05", "conduction_spin_splitting_meV": 0, "conduction_spin_splitting_coefficient_α_eV_Å": "under 0.05"}, "ground_state": {"method": "r²SCAN", "program": "dft", "energy_above_hull_meV_per_atom": 17, "magnetic_order": "none"}, "notes_on_the_results": {"notes": ["Without the coupling, neither edge is a threefold level that lies clear of the other bands, so no split-off energy is given.", "Spins at the valence edge: the band's two branches lie within 1 meV of each other. Near the zone-boundary point k = (0, 0.5, 0.5) they have no splitting that is linear in k, or one with a coefficient under 0.05 eV Å.", "Spins at the conduction edge: the band's two branches lie within 1 meV of each other. Near Γ they have no splitting that is linear in k, or one with a coefficient under 0.05 eV Å.", "The remaining notes are on the crystal's structure and ground state.", "Learned potentials relaxed some other structures of this formula and put them higher, and DFT didn't calculate them, so one may still be lower."]}, "run_times": {"this_property": ["r²SCAN+SOC single point with band energies (16 atoms, 54 k-points, with a search for the band edges over many further k-points): 43 s on 16 vCPUs (AMD EPYC)."]}}